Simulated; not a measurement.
{"formula": "SnGe2As3", "space_group": "C2/m", "property": "phonon spectrum", "method": {"name": "harmonic phonons by finite displacements in r²SCAN+rVV10", "program": "The DFT code for the forces and phonopy 4.13 for the interpolation, with our own scripts for the force constants and sums", "known_error": "In our tests of r²SCAN on insulators without moments, the highest optical frequency at Γ, without any longitudinal shift, was typically 1.3% from the measured one (91 crystals) and the entropy at 298 K 1.2% (62), with nine in ten within about 6 and 4%, but one soft polar mode was 30% too low."}, "notes": ["The force constants are from frozen waves at 6 distinct wavevectors, on a superlattice that is at least 7 Å across.", "The sums over the modes are given whether or not the crystal survives to each temperature, and leave out anharmonicity and thermal expansion.", "An instability between the calculated wavevectors could be missed, as could a weak one to a uniform strain.", "The Debye temperature is that of a Debye spectrum with the same mean frequency, and can lie far from the usual one, which rests on the sound waves.", "The dispersion's lines are in the reciprocal axes of the conventional cell, and run from Γ up to the wave that doubles the primitive cell. A point with * is interpolated, which is least sure for the lowest branches, and can make a real mode imaginary. On a superlattice under 10 Å across, a low mode with * can be off by half or more, as one was in our test of HfVGe. Without the LO–TO splitting, its longitudinal modes may be too low at ζ = 0, and any interpolated point is less sure.", "Wavevectors q are in the reciprocal axes of the conventional cell.", "The values leave out spin–orbit coupling."], "caution": "Some of these results are doubtful; see the notes after them.", "values": {"has_imaginary_modes": false, "highest_frequency_cm-1": 287, "optical_frequencies_at_gamma_cm-1": [48, 50, 56, 62, 67, 68, 80, 81, 84, 95, 119, 125, 138, 149, 168, 191, 201, 202, 219, 220, 229, 230, 231, 231, 240, 240, 256, 258, 262, 262, 270, 272, 286], "frequencies_at_zone_boundary_cm-1": {"q = (0, 0, 1/2)": [12, 27, 30, 42, 54, 58, 61, 71, 75, 76, 80, 86, 90, 115, 123, 138, 148, 174, 193, 201, 202, 219, 221, 230, 230, 230, 236, 240, 241, 256, 258, 262, 263, 269, 272, 287], "q = (1, 0, 0)": [20, 28, 40, 50, 58, 58, 58, 65, 74, 79, 80, 85, 91, 112, 122, 137, 146, 172, 193, 198, 202, 218, 220, 230, 230, 230, 235, 240, 240, 257, 258, 263, 264, 268, 272, 286], "q = (1, 0, 1/2)": [28, 32, 34, 57, 57, 58, 61, 68, 68, 81, 83, 84, 94, 107, 131, 134, 145, 169, 191, 201, 204, 218, 220, 229, 229, 229, 233, 240, 241, 257, 257, 261, 263, 269, 270, 286], "q = (1/2, 1/2, 0)": [56, 57, 59, 66, 78, 79, 85, 91, 95, 98, 108, 117, 123, 129, 130, 154, 155, 176, 189, 199, 200, 214, 215, 221, 223, 223, 231, 232, 233, 243, 245, 248, 253, 268, 268, 271], "q = (1/2, 1/2, 1/2)": [60, 61, 63, 68, 75, 82, 82, 93, 93, 95, 111, 116, 124, 128, 129, 153, 154, 176, 189, 199, 201, 214, 215, 221, 223, 223, 230, 233, 233, 244, 244, 248, 253, 267, 267, 272]}, "dispersion_cm-1": {"(ζ, 0, 0)": {"ζ = 0": [0, 0, 0, 48, 50, 56, 62, 67, 68, 80, 81, 84, 95, 119, 125, 138, 149, 169, 191, 201, 202, 219, 220, 229, 230, 231, 231, 240, 240, 257, 258, 262, 263, 270, 272, 286], "ζ = 1/2*": [16, 26, 30, 40, 53, 55, 61, 70, 73, 77, 80, 84, 94, 116, 124, 137, 148, 170, 192, 199, 203, 218, 220, 229, 230, 231, 234, 240, 240, 257, 258, 262, 263, 268, 272, 286], "ζ = 1": [20, 28, 40, 50, 58, 58, 58, 65, 74, 79, 80, 85, 91, 112, 122, 137, 146, 172, 193, 198, 202, 218, 220, 230, 230, 230, 235, 240, 240, 257, 258, 263, 264, 268, 272, 286]}, "(0, ζ, 0)": {"ζ = 0": [0, 0, 0, 48, 50, 56, 62, 67, 68, 80, 81, 84, 95, 119, 125, 138, 149, 169, 191, 201, 202, 219, 220, 229, 230, 231, 231, 240, 240, 257, 258, 262, 263, 270, 272, 286], "ζ = 1/2*": [56, 57, 65, 67, 71, 78, 86, 93, 96, 96, 112, 113, 126, 127, 130, 154, 154, 176, 189, 199, 200, 214, 215, 221, 222, 225, 231, 232, 233, 243, 244, 248, 253, 267, 269, 271], "ζ = 1": [20, 28, 40, 50, 58, 58, 58, 65, 74, 79, 80, 85, 91, 112, 122, 137, 146, 172, 193, 198, 202, 218, 220, 230, 230, 230, 235, 240, 240, 257, 258, 263, 264, 268, 272, 286]}, "(0, 0, ζ)": {"ζ = 0": [0, 0, 0, 48, 50, 56, 62, 67, 68, 80, 81, 84, 95, 119, 125, 138, 149, 169, 191, 201, 202, 219, 220, 229, 230, 231, 231, 240, 240, 257, 258, 262, 263, 270, 272, 286], "ζ = 1/4*": [10, 16, 35, 38, 50, 54, 61, 71, 72, 79, 80, 85, 92, 119, 123, 138, 148, 171, 192, 201, 202, 219, 220, 229, 229, 231, 235, 240, 241, 256, 258, 262, 263, 269, 273, 286], "ζ = 1/2": [12, 27, 30, 42, 54, 58, 61, 71, 75, 76, 80, 86, 90, 115, 123, 138, 148, 174, 193, 201, 202, 219, 221, 230, 230, 230, 236, 240, 241, 256, 258, 262, 263, 269, 272, 287]}}, "density_of_states": {"bin_width_cm-1": 20, "percent_of_modes": [1, 3, 8, 10, 9, 6, 7, 4, 3, 6, 6, 17, 11, 8, 1]}, "mean_frequency_cm-1": 164, "mean_frequency_by_element_cm-1": {"Sn": 137, "Ge": 183, "As": 161}, "debye_temperature_of_the_mean_frequency_K": 315, "widest_gap_cm-1": 12, "branch_groups": [{"branches": 17, "range_cm-1": [0, 155], "kinetic_energy_percent": {"As": 50, "Ge": 28, "Sn": 21}}, {"branches": 1, "range_cm-1": [167, 176], "kinetic_energy_percent": {"As": 92}}, {"branches": 3, "range_cm-1": [186, 204], "kinetic_energy_percent": {"As": 76, "Sn": 12, "Ge": 12}}, {"branches": 15, "range_cm-1": [213, 287], "kinetic_energy_percent": {"Ge": 45, "As": 42, "Sn": 13}}], "zero_point_energy_meV_per_atom": 30.6, "vibrational_free_energy_meV_per_atom": {"50 K": 30, "100 K": 25, "200 K": 4, "298 K": -28, "600 K": -168, "1000 K": -413}, "vibrational_entropy_J_per_K_mol_atoms": {"50 K": 4.9, "100 K": 13.1, "200 K": 26.4, "298 K": 35.4, "600 K": 52.3, "1000 K": 64.9}, "isochoric_heat_capacity_J_per_K_mol_atoms": {"50 K": 8.0, "100 K": 15.8, "200 K": 21.8, "298 K": 23.4, "600 K": 24.6, "1000 K": 24.8}, "isochoric_specific_heat_at_298_K_J_per_g_K": 0.288, "mean_on_site_force_constant_N_per_m": {"Sn": 174, "Ge": 173, "As": 136}, "rms_displacement_along_one_axis_at_298_K_Å": {"Sn": 0.111, "Ge": 0.113, "As": 0.115}, "rms_displacement_along_one_axis_at_0_K_Å": {"Sn": 0.04, "Ge": 0.043, "As": 0.044}, "rms_displacement_by_axis_at_298_K_Å": {"Sn": {"a": 0.121, "b": 0.099, "c": 0.119}, "Ge": {"a": 0.132, "b": 0.096, "c": 0.116}, "As": {"a": 0.127, "b": 0.103, "c": 0.118}}}, "structure": {"cell": {"a": 16.447, "b": 3.865, "c": 9.736, "beta": 103.03}, "sites": [["Sn", "4i", 0.2476, 0, 0.2867], ["Ge", "4i", 0.1251, 0, 0.4213], ["Ge", "4i", 0.4326, 0, 0.9137], ["As", "4i", 0.15, 0, 0.0319], ["As", "4i", 0.1432, 0, 0.6786], ["As", "4i", 0.4645, 0, 0.6754]], "relaxed_in": "r²SCAN+rVV10", "starting_structure": "a calculated one, made by putting other elements into a structure from the Materials Project or the Crystallography Open Database and relaxing it with the learned potential PET-OMat"}, "ground_state": {"method": "r²SCAN+rVV10", "program": "dft", "energy_above_hull_meV_per_atom": 30, "magnetic_order": "none"}, "notes_on_the_results": {"notes": ["No Born charges could be had, so the LO–TO splitting is left out near Γ, and the top of each band of modes may be too low. So may the highest frequency, and any gap between the bands may be too wide or not be real.", "The zone's boundary is listed only where a wave doubles the cell. The softest mode there has 56% of its kinetic energy on As, 32% on Ge and 12% on Sn.", "The displacements are rough, since they rest on long waves that slide layers, chains or molecules past one another.", "The remaining notes are on the crystal's structure and ground state.", "In r²SCAN+rVV10, a gap as narrow as this crystal's is often half the real one, or less."]}, "run_times": {"this_property": ["r²SCAN+rVV10 single point, 97 runs: from 9 s (12 atoms, 192 k-points) to 2.8 min (24 atoms, 96 k-points) on 16 vCPUs, summing to 1.7 h.", "phonopy, phonon spectrum and thermal properties from given force constants (12 atoms): 2 s on 4 vCPUs (AMD EPYC).", "phonopy, phonon density of states from given force constants (12 atoms): 2 s on 4 vCPUs (AMD EPYC).", "phonopy, phonon dispersion from given force constants (12 atoms): 1 s on 4 vCPUs (AMD EPYC).", "Together these used 27 vCPU-hours."]}}